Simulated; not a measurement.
{"material": "amorphous Si₇₈B₂₂ oxynitride with 12% N", "family": "silicate glasses and oxynitrides", "design": {"base": "Si", "second": "B", "second_percent": 22, "third": null, "third_percent": 0, "fourth": null, "fourth_percent": 0, "nitrogen": 12}, "nominal_atomic_percent": {"B": 7.91, "N": 7.69, "O": 56.38, "Si": 28.03}, "method": "One cell of this glass, which learned potentials quenched from the melt and DFT then relaxed. One cell's values scatter about the glass's. Springs kept the hot anions from pairing. So fast a quench leaves more disorder than a real glass has, and the composition may really crystallise or unmix. VASP then calculated the cells in r²SCAN+rVV10 at one k-point, without spin. A cell counts as relaxed if no force is over 0.15 eV/Å. A learned potential proposes how the ions follow a strain or a field, and directions in which it slides are pinned. That can leave one cell's modulus a fifth too high. The moduli are Voigt's averages, an upper bound. Neighbours are counted within 1.32 times the cation's usual distance to its three nearest anions, and their means are over the cations. The mean bond length averages each kind of bond's median. The formation energy is from the elements' crystals and molecules, whose runs had their own cutoff and k-meshes, with no correction. The electrons' responses are plain r²SCAN's. The spectrum is of independent electrons on a finer mesh, with the empty bands raised by HSE06's shift. Tauc's line is fitted where α is 30,000 to 200,000 per cm, and no gap is given where it ends well below the cells' lowest transitions. The index is at 633 nm, from ε∞ in a finite field, with that spectrum's dispersion.", "check_against_measurements": {"summary": "Against measurements on dense films and bulk glasses of oxides and oxynitrides, this method's mean error, and its root-mean-square error in a change, were: density 1% low and 5% (45 cases); Young's modulus 18% low and 21% (29 cases); index 1% high and 3% (34 cases); dielectric constant κ 3% low and 37% (76 cases); Tauc gap 13% low and 23% (31 cases, and 1 with no value). Over amorphous materials of all sorts, they were 1% high and 2% for 50 bond lengths, and 1% high and 13% for 53 coordination numbers. No formation energy or thermal conductivity was compared.", "properties": {"density": {"bar": "met", "least_change_taken_as_resolved": "12%"}, "Young's modulus": {"bar": "missed, with an error in a change of 21% (23% among films), against a bar of 11% and 64% for predicting no change", "least_change_taken_as_resolved": "26%"}, "refractive index": {"bar": "missed, with an error in a change of 4.1% among films, against a bar of 3.5% and 19% for predicting no change", "least_change_taken_as_resolved": "7%"}, "dielectric constant κ": {"bar": "missed, with an error in a change of 37% (45% among films), against a bar of 15% and 90% for predicting no change", "least_change_taken_as_resolved": "57%"}, "Tauc gap": {"bar": "missed, with an error in a change of 23%, against a bar of 9% and 39% for predicting no change", "least_change_taken_as_resolved": "26%"}, "mean bond length": {"bar": "missed, with an error in a change of 2.7% among films, against a bar of 2% and 22% for predicting no change", "least_change_taken_as_resolved": "4%"}, "mean coordination number": {"bar": "missed, with an error in a change of 13% (15% among films), against a bar of 10% and 69% for predicting no change", "least_change_taken_as_resolved": "17%"}}}, "caution": "Some of these results are doubtful; see the notes after them.", "atoms_in_the_cell": {"B": 8, "N": 8, "O": 58, "Si": 29}, "density_g_per_cm3": 2.263, "youngs_modulus_gpa": 64.326, "mean_coordination": 3.784, "mean_bond_length_angstrom": 1.595, "formation_energy_ev_per_atom": -2.583, "static_dielectric_constant": 4.096, "refractive_index": 1.529, "tauc_gap_ev": 5.591, "bulk_modulus_gpa": 43.822, "shear_modulus_gpa": 25.621, "electronic_dielectric_constant": 2.308, "hse06_gap_between_levels_at_gamma_ev": 5.515, "failures": [], "structure_from_the_learned_potential": {"cubic_cell_side_angstrom": 11.251, "positions_angstrom": {"B": [[3.864, 6.691, 7.073], [4.597, 6.88, 4.615], [11.114, 5.349, 8.957], [9.672, 10.113, 4.558], [10.665, 6.298, 0.951], [1.584, 7.984, 0.866], [7.847, 0.516, 4.59], [5.968, 7.104, 10.27]], "N": [[1.55, 8.8, 10.784], [1.794, 11.219, 5.791], [3.297, 5.671, 8.001], [5.288, 3.677, 8.669], [11.232, 7.583, 0.809], [3.073, 10.89, 0.373], [0.52, 6.584, 8.537], [1.308, 5.217, 6.152]], "O": [[2.963, 1.798, 4.752], [5.691, 0.245, 0.678], [2.554, 4.22, 1.664], [9.373, 7.491, 7.782], [6.31, 8.925, 3.858], [8.109, 7.724, 2.151], [0.593, 8.81, 7.044], [5.963, 1.273, 7.724], [11.134, 4.292, 3.96], [4.409, 7.826, 7.574], [7.811, 4.478, 4.78], [9.752, 0.363, 9.797], [1.226, 11.057, 9.483], [0.206, 5.266, 1.384], [0.351, 1.717, 4.11], [5.625, 3.927, 3.492], [8.821, 0.993, 1.012], [3.834, 2.153, 0.937], [1.833, 0.156, 2.833], [9.361, 6.01, 0.641], [10.954, 9.95, 4.942], [7.707, 10.226, 10.931], [9.46, 5.181, 6.602], [3.594, 9.825, 9.125], [1.879, 8.919, 1.947], [0.772, 4.335, 8.735], [5.619, 8.907, 1.342], [5.849, 6.327, 4.519], [5.099, 4.407, 0.938], [7.121, 0.099, 5.671], [8.949, 9.027, 4.189], [9.757, 5.253, 9.178], [9.161, 0.116, 4.516], [7.214, 5.373, 2.003], [10.287, 10.073, 0.456], [5.74, 8.372, 9.793], [10.815, 11.092, 7.42], [3.305, 4.169, 10.359], [3.805, 6.607, 5.702], [7.409, 1.301, 3.569], [9.5, 2.682, 2.79], [5.143, 6.082, 9.931], [4.402, 1.291, 9.844], [7.055, 6.903, 11.066], [5.922, 9.925, 7.708], [7.756, 3.264, 7.176], [7.614, 10.262, 2.178], [4.156, 7.633, 3.552], [2.37, 6.792, 0.969], [7.107, 2.813, 1.547], [9.664, 2.739, 5.458], [4.025, 10.154, 2.887], [4.514, 11.223, 5.962], [3.424, 1.829, 7.465], [5.648, 4.401, 6.203], [1.771, 5.935, 3.442], [7.293, 5.621, 8.059], [10.626, 9.144, 9.324]], "Si": [[7.757, 8.94, 3.118], [11.13, 8.865, 11.021], [8.909, 5.921, 7.942], [4.227, 4.944, 9.262], [6.498, 4.22, 7.588], [3.216, 0.917, 6.127], [4.276, 0.83, 0.14], [3.673, 3.728, 0.634], [6.254, 4.098, 1.998], [1.735, 5.593, 1.826], [10.931, 7.947, 8.073], [1.034, 5.169, 4.623], [6.22, 4.773, 4.734], [4.734, 2.04, 8.455], [8.703, 3.886, 6.003], [2.409, 10.12, 10.236], [0.483, 10.287, 6.307], [7.92, 6.508, 1.117], [4.889, 8.998, 8.564], [4.99, 8.866, 2.898], [10.943, 10.873, 9.002], [8.217, 1.877, 2.239], [5.926, 11.23, 6.747], [1.613, 5.418, 7.741], [1.689, 0.871, 4.259], [10.47, 2.821, 4.052], [9.092, 11.064, 11.21], [6.594, 10.176, 0.891], [2.664, 10.31, 1.982]]}}, "structure_relaxed_by_dft": {"cubic_cell_side_angstrom": 11.251, "positions_angstrom": {"B": [[3.87, 6.679, 7.054], [4.617, 6.867, 4.593], [11.095, 5.337, 8.967], [9.682, 10.091, 4.563], [10.643, 6.294, 0.945], [1.589, 7.971, 0.837], [7.863, 0.518, 4.597], [5.958, 7.102, 10.27]], "N": [[1.545, 8.795, 10.764], [1.807, 11.198, 5.796], [3.289, 5.66, 7.983], [5.276, 3.678, 8.68], [11.205, 7.575, 0.781], [3.079, 10.871, 0.361], [0.511, 6.597, 8.619], [1.245, 5.461, 6.16]], "O": [[2.954, 1.788, 4.745], [5.699, 0.252, 0.67], [2.545, 4.217, 1.68], [9.376, 7.495, 7.808], [6.309, 8.923, 3.853], [8.107, 7.731, 2.129], [0.603, 8.803, 7.081], [5.966, 1.283, 7.725], [11.23, 4.239, 3.996], [4.437, 7.804, 7.566], [7.807, 4.438, 4.772], [9.754, 0.382, 9.794], [1.232, 11.05, 9.464], [0.192, 5.271, 1.395], [0.33, 1.653, 4.123], [5.604, 3.921, 3.496], [8.827, 1.007, 1.021], [3.824, 2.145, 0.931], [1.835, 0.133, 2.831], [9.34, 5.989, 0.641], [10.961, 9.915, 4.961], [7.728, 10.228, 10.938], [9.438, 5.19, 6.599], [3.595, 9.816, 9.103], [1.885, 8.898, 1.927], [0.762, 4.334, 8.69], [5.631, 8.908, 1.323], [5.877, 6.32, 4.515], [5.083, 4.393, 0.938], [7.133, 0.113, 5.678], [8.952, 9.009, 4.186], [9.736, 5.231, 9.171], [9.169, 0.095, 4.516], [7.178, 5.394, 2.015], [10.306, 10.102, 0.462], [5.738, 8.373, 9.79], [10.807, 11.08, 7.409], [3.281, 4.172, 10.364], [3.827, 6.612, 5.681], [7.43, 1.315, 3.577], [9.517, 2.702, 2.808], [5.12, 6.087, 9.936], [4.391, 1.279, 9.835], [7.049, 6.895, 11.058], [5.929, 9.928, 7.704], [7.751, 3.265, 7.188], [7.619, 10.269, 2.189], [4.181, 7.599, 3.506], [2.365, 6.768, 0.932], [7.121, 2.834, 1.555], [9.682, 2.742, 5.474], [4.03, 10.141, 2.878], [4.526, 11.233, 5.958], [3.422, 1.833, 7.461], [5.644, 4.394, 6.207], [1.758, 5.983, 3.427], [7.276, 5.628, 8.063], [10.615, 9.165, 9.336]], "Si": [[7.759, 8.932, 3.116], [11.129, 8.877, 11.026], [8.893, 5.923, 7.945], [4.209, 4.947, 9.266], [6.487, 4.218, 7.598], [3.218, 0.915, 6.126], [4.273, 0.822, 0.134], [3.653, 3.72, 0.638], [6.239, 4.101, 2.003], [1.727, 5.593, 1.823], [10.931, 7.951, 8.111], [1.039, 5.239, 4.636], [6.221, 4.76, 4.736], [4.731, 2.041, 8.455], [8.7, 3.877, 6.01], [2.413, 10.111, 10.216], [0.499, 10.265, 6.316], [7.905, 6.501, 1.113], [4.896, 8.99, 8.547], [4.997, 8.854, 2.879], [10.942, 10.892, 8.994], [8.233, 1.9, 2.247], [5.938, 11.238, 6.748], [1.595, 5.476, 7.753], [1.69, 0.842, 4.259], [10.495, 2.803, 4.071], [9.105, 11.085, 11.212], [6.607, 10.185, 0.893], [2.667, 10.292, 1.97]]}}, "notes_on_the_results": {"known_limit": "Over the 6 cells of amorphous Si₇₈B₂₂ oxynitride with 12% N, 3 of the 49 B atoms have only two neighbours. The learned potential's fast quench often leaves such atoms, so boron's coordination here, and the properties that depend on it, needn't be a real glass's."}, "run_times": ["melt and quench on the learned potential PET-MAD-S 1.6 (with VASP's single points, to correct its pressure), 6 runs (100 to 103 atoms): 5,930 to 8,132 s each on 4 vCPUs (AMD EPYC).", "r²SCAN+rVV10 relaxation in VASP, 6 runs (100 to 103 atoms): 277 to 643 s each on 16 vCPUs (AMD EPYC, Intel Xeon).", "r²SCAN response to a field in VASP, 4 runs (100 to 103 atoms): 939 to 1,726 s each on 16 vCPUs (AMD EPYC, Intel Xeon).", "r²SCAN response to a field in VASP (again, by damped steps, as the Born charges had missed their sum rule) (100 atoms): 1,096 s on 16 vCPUs (Intel Xeon).", "r²SCAN+rVV10 force constants in VASP, 4 runs (100 to 103 atoms): 443 to 1,444 s each on 16 vCPUs (AMD EPYC, Intel Xeon).", "r²SCAN+rVV10 elastic constants in VASP, 6 runs (100 to 103 atoms): 627 to 1,060 s each on 16 vCPUs (AMD EPYC, Intel Xeon).", "HSE06 levels in VASP, 4 runs (100 to 103 atoms): 96 to 189 s each on 16 vCPUs (AMD EPYC).", "r²SCAN optical spectrum in VASP, 4 runs (100 to 103 atoms): 392 to 732 s each on 16 vCPUs (AMD EPYC)."]}